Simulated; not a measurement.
{"formula": "Sr2Ag3Sn4Ge", "space_group": "P-4m2", "property": "electric field gradients and quadrupole couplings", "method": {"name": "r²SCAN", "program": "dft", "known_error": "In our tests on 74 crystals, 83 quadrupole couplings of various elements lay typically 10% from the measured ones, and within 25% four times in five, though small ones can be far off."}, "notes": ["The gradients are for atoms at rest. Vzz is the tensor's principal value of largest size. A coupling is the size of eQVzz/h, for the isotope's tabulated quadrupole moment Q (Stone, IAEA, INDC(NDS)-0833, 2021). A site's number counts its element's sites in the structure's order.", "Spin–orbit coupling is left out, which can move the gradients at and beside Sn. In our tests it moved some heavy elements' by next to nothing, and Bi's in Bi₂Se₃ by over half."], "caution": "Some of these results are doubtful; see the notes after them.", "structure": {"cell": {"a": 4.681, "c": 11.756}, "sites": [["Sr", "2g", 0, 0.5, 0.247], ["Ag", "1a", 0, 0, 0], ["Ag", "2g", 0, 0.5, 0.6394], ["Sn", "1c", 0.5, 0.5, 0.5], ["Sn", "1d", 0, 0, 0.5], ["Sn", "2g", 0, 0.5, 0.8684], ["Ge", "1b", 0.5, 0.5, 0]], "relaxed_in": "r²SCAN", "starting_structure": "a calculated one from the Alexandria database"}, "values": {"sites": {"Sr": {"Vzz_1e21_V_per_m2": -1.86, "asymmetry": 0.89, "isotope": "87Sr", "quadrupole_coupling_size_MHz": 13.7, "highest_NQR_line_MHz": 2.13}, "Ag1": {"Vzz_1e21_V_per_m2": -5.39, "asymmetry": 0.0}, "Ag2": {"Vzz_1e21_V_per_m2": -3.62, "asymmetry": 0.36}, "Sn1": {"Vzz_1e21_V_per_m2": -15.4, "asymmetry": 0.0}, "Sn2": {"Vzz_1e21_V_per_m2": -17.4, "asymmetry": 0.0}, "Sn3": {"Vzz_1e21_V_per_m2": 16.2, "asymmetry": 0.08}, "Ge": {"Vzz_1e21_V_per_m2": -7.94, "asymmetry": 0.0, "Vzz_axis": "along c", "isotope": "73Ge", "quadrupole_coupling_size_MHz": 37.6, "highest_NQR_line_MHz": 6.27}}}, "ground_state": {"method": "r²SCAN", "program": "dft", "energy_above_hull_meV_per_atom": 49, "magnetic_order": "none"}, "notes_on_the_results": {"notes": ["By Löwdin's projections, Ge's p orbital along the axis of Vzz holds 0.98 electrons, and the two across it 0.86 each on average. These counts move charge from anions to cations, so they compare only between sites with like neighbours, and to about 0.03 electron. In our tests an imbalance of under 0.2 electron followed the gradient poorly.", "At Sr, Ag1, Ag2, Sn1, Sn2 and Sn3, a coarser mesh of k-points may change the gradient by up to a quarter, or by 0.04 × 10²¹ V/m² where it is small.", "Where the asymmetry is near 1, Vzz's sign and axis say little."]}, "run_times": {"this_property": ["r²SCAN single point with electric field gradients, 2 runs (10 atoms): 14 s (726 k-points) and 25 s (1,568 k-points) on 16 vCPUs (AMD EPYC).", "r²SCAN single point (10 atoms, 384 k-points): 74 s on 4 vCPUs (Intel Xeon).", "Together these used 15 vCPU-minutes."]}}